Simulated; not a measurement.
{"formula": "BiMnO3", "space_group": "C2/c", "property": "relaxed structure and ground state", "method": {"name": "r²SCAN+D3", "program": "dft", "in_general": "The crystal is relaxed with density functional theory in a plane-wave PAW code, using r²SCAN+D3, with spin. That is r²SCAN, a meta-GGA functional, with the D3(BJ) correction for dispersion forces. DFT starts from a learned potential's guess (PET-MAD or PET-OMat) where that lies near the starting structure, and from the starting structure too where the guess goes far. A few collinear magnetic orders are tried wherever a moment survives, and the relaxation keeps the starting symmetry unless such an order lowers it. All this is at 0 K, for perfectly ordered crystals, without zero-point energy, spin–orbit coupling or a Hubbard U. D3 adds an attraction between pairs of atoms, whose strength goes by their elements and their numbers of neighbours. It is used with Becke–Johnson damping and without its three-body term. D4 has one, but its pair terms differ too, since they depend on charges and have other fitted numbers. In the binding between layers, chains or molecules, that difference outweighed the triples in about half of 38 crystals that we compared. For some elements the pairs' strength can change abruptly with the number of neighbours, which put steps of up to 75 meV per atom in the energies of their measured crystals as we scaled the cells. Such steps turned up with Cr, Mn, Fe, Co, Ni, Ge, Mo, Tc, Ru, Pd, In, Sn, W, Re, Tl and Pb, though seldom with some of them.", "caveats": ["The ground state's runs didn't search the filling of the open d or f shell, so a state of lower energy, perhaps with a gap, may have been missed."]}, "notes": ["The dispersion term of r²SCAN+D3 can change abruptly with an atom's number of neighbours. As we scaled measured crystals' cells, this put steps of up to 75 meV per atom in the energies of some with Mn. We didn't check this crystal or its elements' references for such a step. One could make its cell and energy wrong."], "structure": {"cell": {"a": 9.548, "b": 5.502, "c": 9.645, "beta": 108.07}, "sites": [["Bi", "8f", 0.1333, 0.2132, 0.6266], ["Mn", "4c", 0.25, 0.25, 0], ["Mn", "4e", 0, 0.2418, 0.25], ["O", "8f", 0.0904, 0.1917, 0.083], ["O", "8f", 0.1589, 0.4648, 0.3813], ["O", "8f", 0.1499, 0.038, 0.8418]], "relaxed_in": "r²SCAN+D3", "starting_structure": "a calculated one from the Materials Project", "before_relaxation": {"space_group": "C2/c", "cell": {"a": 9.709, "b": 5.7, "c": 10, "beta": 110.85}, "sites": [["Bi", "8f", 0.137, 0.2177, 0.6236], ["Mn", "4c", 0.25, 0.25, 0], ["Mn", "4e", 0, 0.213, 0.25], ["O", "8f", 0.096, 0.1747, 0.079], ["O", "8f", 0.1464, 0.4334, 0.3716], ["O", "8f", 0.1494, 0.0433, 0.8344]]}}, "values": {"volume_Å3_per_atom": 12.04, "density_g_per_cm3": 8.6, "formation_energy_eV_per_atom": -1.719, "band_gap_eV": 0.0, "magnetic_order": "ferromagnetic", "net_spin_moment_μB_per_formula_unit": 4.0, "largest_atomic_spin_moment_μB": 3.79}, "notes_on_the_results": {"notes": ["Relaxed BiMnO₃: space group C2/c, 20 atoms in the primitive cell, 12.04 Å³ per atom, 8.60 g/cm³", "Neighbours: Bi has 8 O at 2.24 to 2.98 Å [1 more O at 3.12 Å]. Mn1 has 6 O (2 at 1.92, 2 at 1.96 and 2 at 1.98 Å) [MnO₆ octahedron, angles 84 to 96°]. Mn2 has 6 O (2 at 2.05, 2 at 2.07 and 2 at 2.10 Å) [MnO₆ octahedron, angles 81 to 107°]. O1 has 2 Mn at 1.96 and 2.07 Å (150° apart) and 2 Bi at 2.28 and 2.45 Å. O2 has 2 Mn at 1.98 and 2.05 Å and 3 Bi (1 at 2.24, 1 at 2.82 and 1 at 2.98 Å). O3 has 2 Mn at 1.92 and 2.10 Å and 3 Bi (1 at 2.25, 1 at 2.68 and 1 at 2.97 Å). The shortest Bi–Mn distance is 3.17 Å, Bi–Bi 3.75 Å and Mn–Mn 3.88 Å.", "Formation energy: −1.719 eV per atom, from rhombohedral Bi (space group R-3m), antiferromagnetic δ-Mn (space group Im-3m, not its usual form) and O₂ molecules.", "Magnetism: ferromagnetic, with a net moment of 4.00 μB per formula unit (μ₀M = 0.774 T). The pairs that O bridges at over 140° are Mn–O–Mn at 3.88 to 3.97 Å (150 to 160°). The moments within atomic spheres, whose radii are about 0.4 of each atom's shortest bond and so grow with it, are Mn1 3.01, Mn2 3.79, O2 0.03 μB.", "This is the lowest state found from 15 collinear starts. On the structure relaxed from parallel spins, rougher runs with fewer k-points give the states these energies in meV per Mn, by the share of pairs that are opposed: parallel, 0; half of Mn1–Mn2 at 3.88 Å, none at 3.91 Å, none at 3.97 Å and 1/3 of Mn1–Mn1 at 5.51 Å, +19.9; all of Mn1–Mn2 at 3.88 Å, none at 3.91 Å, none at 3.97 Å and 2/3 of Mn1–Mn1 at 5.51 Å, +51; all of Mn1–Mn2 at 3.88 Å, all at 3.91 Å, all at 3.97 Å and none of Mn1–Mn1 at 5.51 Å, +209. With each relaxed and with the full k-points, the best other state of short period lies 62 meV per Mn higher. An order that turns over less often, as with two layers up and two down, or unevenly, as with one spin in four, lies closer to parallel spins, at +19.9 meV per Mn in the rougher runs, but isn't counted as the best other state. That state (all of Mn1–Mn2 at 3.88 Å, none at 3.91 Å, none at 3.97 Å and 2/3 of Mn1–Mn1 at 5.51 Å) was relaxed from the starting structure, and keeps the unequal bonds that the first relaxation evened out. A crystal that is written with even bonds isn't searched for it. The list leaves out further states, from +66 up.", "Band gap (r²SCAN+D3): none, as the valence and conduction bands overlap, by at least 0.12 eV. The density of states at the Fermi level, averaged over about 0.1 eV, is 0.03 per eV per atom. Its spin polarisation is 100%, in favour of the majority spin. It is a half-metal: the minority spin has a gap of 2.93 eV, with the Fermi level 1.94 eV above the gap's lower edge."]}, "run_times": {"this_calculation": ["r²SCAN+D3 single point (20 atoms, 32 k-points, spin-polarised): 41 s on 4 vCPUs (Intel Xeon).", "r²SCAN+D3 single point, 24 runs (spin-polarised): from 7 s (20 atoms, 75 k-points, light settings) to 68 s (40 atoms, 84 k-points) on 16 vCPUs, summing to 8.1 min.", "r²SCAN+D3 relaxation, 6 runs (spin-polarised): from 20 s (20 atoms, 81 k-points, 9 steps) to 77 s (40 atoms, 48 k-points, 7 steps) on 16 vCPUs (AMD EPYC), summing to 3.9 min.", "r²SCAN+D3 single point with band energies, 3 runs (20 atoms, 405 k-points, spin-polarised): from 22 s (bands at 26 k-points) to 54 s (bands at 242 k-points) on 16 vCPUs (AMD EPYC), summing to 1.8 min.", "s-dftd3, D3 dispersion energies at several volumes (20 atoms): 1 s on 4 vCPUs (AMD EPYC).", "Together these used 3.7 vCPU-hours."]}}